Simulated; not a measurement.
{"material": "amorphous SiO₂/largely crystalline HfO₂ with an oxide layer of 50% Ga and 50% Nb", "family": "dipole layers between amorphous silica and largely crystalline hafnia", "design": {"dopant": "Ga", "codopant": "Nb", "share": 50}, "added_cations_1e14_per_cm2": {"Ga": 3.63, "Nb": 3.63}, "method": "Learned potentials made this structure. NEP89 quenched the two films, and PET-MAD relaxed them, and then, with every mass set to 25 u, melted the middle of the stack at 5000 K, held it at 3200 K for 4.5 ps, cooled it to 1400 K in 9 ps and then to 100 K, and relaxed it. r²SCAN at 500 eV (PAW, Γ point, dipole correction) then relaxed it for up to 12 steps, towards 0.12 eV/Å. Atoms tagged 0 stayed where the potentials put them, and those tagged 2 moved as one body. The undoped stacks' and crystalline oxides' values were calculated beforehand in the DFT code, with the same PAW files. A threshold shift is the vacuum step of a blank, which is the same stack with a layer of HfO₂, less this stack's.", "check_against_measurements": "This method missed its check: for six elements, differences between mean shifts were 0.32 V off, where 0.25 was allowed and predicting no change gives 0.44. That supports a large change's direction, and not its size. The other quantities are unchecked. No measured shift was compared for Ga. No measured shift was compared for Nb.", "limits": "There is no silicon channel, gate metal or fixed charge, and the layer was put at the interface by hand. The potentials have no explicit long-range electrostatics. PET-MAD's energies favour large dipoles more than r²SCAN's do, so it probably exaggerates differences between layers. The slab's free faces can set its gap. The melt's height is fixed by an assumed volume for each oxide, which the added thickness mostly repeats.", "note": "This is one small glass. Its step scatters from glass to glass by 0.6 to 1.2 V, depending on the layer, so only the mean of many is a prediction. A state's shares are as the DFT code divides it among the atoms, and another division would give other shares.", "zero_of_the_shifts": "The blank only adds HfO₂ to HfO₂, which should shift nothing, yet its vacuum step lies 0.26 ± 0.05 V from that of the stack with no layer, for an unknown cause. So the zero of these shifts is unsure by about that much, and those from the blank were mostly more negative than the measured ones. This layer's mean shift is negative from the blank and positive from the stack with no layer, so the calculation doesn't show which way it moves a threshold.", "threshold_shift_of_all_cells_V": {"mean": -0.053, "standard_error": 0.07, "cells": 127, "mean_from_the_stack_with_no_layer": 0.209}, "r2SCAN": {"vacuum_step_hafnia_less_silica_eV": -2.19, "slab_gap_eV": 2.584, "highest_filled_state_shares": {"O": 0.95, "Si": 0.03, "Hf": 0.01, "Nb": 0.0, "Ga": 0.01}, "lowest_empty_state_shares": {"O": 0.3, "Si": 0.0, "Hf": 0.04, "Nb": 0.63, "Ga": 0.03}, "threshold_shift_V": 0.767, "largest_force_left_eV_per_angstrom": 0.187, "dopants": {"Ga": {"effective_coordination_number": 4.21, "oxygen_bond_angstrom": 1.875, "share_of_its_oxygens_on_Si": 0.19, "share_of_its_oxygens_on_Hf": 0.69}, "Nb": {"effective_coordination_number": 4.71, "oxygen_bond_angstrom": 1.917, "share_of_its_oxygens_on_Si": 0.17, "share_of_its_oxygens_on_Hf": 0.67}}, "Si_O_Si_bridges": 42, "oxygens_on_one_Si": 12, "O_O_bonds": 0}, "structure_from_the_learned_potentials": {"cell_angstrom": [10.5, 10.5, 29.0], "elements": "O O Si O O O O O O Si Si O Si Si Si O O O Si O O O Si O O O Si Si O O Si O O O Si O Si O O Si O O O O O Si O Si O Si Si O O Si Si Si O O O O O Si O O O O Si Si O O O O Hf Hf O Hf O O Hf O Hf O O Hf Hf O Hf O Hf O O O O O O Hf O O O O O Hf O Hf O O Hf Hf O O Hf O O O O O O O O O Hf O O O O Hf O O Hf Hf Hf O O Hf O Hf Hf O O O O O Hf O O O O Nb O Ga O O O Nb O Ga O Ga Ga Nb Nb O O O O O O O", "tags": "100001000111110101000100000111101001000111011101100111001001000100101010111212121111222121222211111122111121212122212122121122121111222222221122111111111111111111111111", "positions_angstrom": [[5.278, 4.512, 10.049], [2.27, 1.735, 8.297], [4.449, 5.534, 6.1], [8.019, 7.15, 5.107], [8.524, 3.012, 6.332], [0.228, 4.754, 10.446], [5.318, 6.712, 5.359], [0.569, 9.319, 8.547], [6.514, 10.289, 7.597], [2.884, 0.763, 9.504], [5.47, 6.183, 12.667], [5.789, 8.73, 9.632], [0.513, 1.138, 11.612], [9.844, 9.095, 13.219], [6.81, 8.898, 8.415], [1.521, 3.126, 15.322], [5.598, 1.404, 5.734], [8.336, 9.032, 9.029], [6.651, 0.181, 5.999], [6.735, 7.722, 7.305], [9.37, 0.597, 7.751], [8.312, 8.676, 13.245], [8.494, 4.187, 7.444], [1.124, 5.967, 8.223], [9.398, 8.479, 6.798], [2.342, 7.92, 7.076], [1.857, 1.486, 6.709], [9.688, 3.552, 10.113], [4.274, 1.262, 10.172], [0.188, 7.822, 12.611], [1.229, 1.714, 14.482], [7.057, 4.287, 8.145], [5.169, 6.375, 14.206], [2.818, 5.676, 6.006], [5.484, 4.293, 8.489], [0.887, 2.048, 12.925], [4.62, 2.615, 6.232], [8.17, 0.663, 5.562], [8.886, 5.684, 7.028], [5.568, 8.898, 11.238], [8.0, 3.071, 13.463], [6.033, 7.461, 11.885], [1.88, 10.378, 6.478], [4.019, 9.152, 11.668], [10.168, 2.087, 10.611], [1.419, 5.583, 9.744], [4.791, 5.529, 7.695], [3.907, 4.574, 10.905], [6.462, 10.089, 11.871], [1.972, 9.331, 7.711], [1.638, 6.504, 6.756], [8.332, 3.906, 10.912], [10.216, 10.35, 12.202], [7.271, 3.578, 12.095], [9.27, 1.555, 6.428], [6.573, 7.714, 5.685], [1.763, 6.887, 10.638], [0.367, 1.914, 6.15], [4.869, 4.063, 5.5], [6.767, 8.423, 20.012], [4.868, 2.918, 7.834], [9.285, 6.987, 6.146], [3.149, 9.836, 8.703], [6.425, 4.906, 12.457], [9.59, 3.572, 8.472], [6.321, 9.27, 5.213], [4.744, 1.939, 11.593], [9.541, 9.507, 8.054], [1.825, 0.661, 10.763], [3.066, 2.214, 5.912], [2.74, 4.659, 9.812], [0.346, 6.641, 5.754], [1.496, 4.058, 19.783], [6.843, 1.355, 18.159], [10.063, 8.393, 19.751], [3.179, 0.68, 22.356], [8.747, 5.869, 18.127], [8.429, 9.772, 21.877], [5.144, 9.53, 19.8], [6.678, 7.367, 23.89], [8.364, 9.514, 19.814], [4.956, 0.386, 18.261], [10.263, 5.658, 20.237], [8.184, 2.381, 15.299], [10.178, 5.928, 22.367], [3.175, 4.554, 23.84], [8.432, 3.263, 23.463], [4.812, 5.272, 18.071], [4.93, 8.515, 23.461], [8.77, 1.558, 17.203], [1.43, 7.044, 22.075], [4.927, 1.798, 22.07], [4.929, 7.046, 22.072], [3.177, 9.804, 23.824], [5.089, 2.856, 18.648], [0.076, 6.903, 18.47], [2.297, 0.534, 14.57], [1.682, 8.174, 18.432], [9.544, 7.983, 17.009], [4.093, 8.007, 19.432], [10.177, 7.366, 23.89], [3.179, 5.927, 22.367], [3.013, 0.262, 20.068], [9.408, 10.033, 16.356], [6.42, 2.434, 16.326], [9.674, 3.74, 16.105], [6.678, 5.93, 22.364], [3.651, 9.948, 13.506], [10.183, 2.113, 23.883], [3.78, 3.25, 11.776], [8.429, 8.518, 23.462], [1.114, 6.076, 16.232], [8.434, 4.522, 21.884], [1.433, 1.798, 22.065], [1.424, 9.769, 21.876], [6.833, 0.618, 20.162], [6.681, 9.81, 23.833], [6.581, 5.243, 20.241], [4.934, 9.77, 21.878], [10.184, 4.556, 23.841], [1.121, 9.862, 19.537], [3.179, 2.11, 23.89], [10.184, 3.314, 19.09], [10.081, 0.42, 20.26], [4.924, 4.52, 21.884], [4.928, 3.263, 23.465], [1.994, 2.474, 18.287], [6.679, 4.556, 23.835], [3.287, 6.859, 18.128], [8.526, 4.562, 19.67], [0.209, 2.282, 17.307], [3.336, 5.624, 20.216], [8.427, 7.046, 22.073], [10.181, 0.678, 22.357], [6.679, 2.116, 23.886], [1.429, 8.513, 23.461], [6.679, 0.681, 22.358], [3.181, 7.364, 23.893], [10.178, 9.808, 23.832], [8.43, 1.797, 22.07], [0.443, 0.166, 17.712], [7.881, 0.39, 14.951], [1.432, 3.262, 23.463], [1.429, 4.518, 21.882], [1.352, 5.357, 13.424], [3.319, 3.124, 20.292], [7.063, 5.098, 16.19], [4.795, 4.436, 19.864], [3.987, 7.649, 16.547], [6.098, 4.032, 17.293], [7.061, 7.85, 15.917], [3.961, 5.848, 11.941], [6.287, 2.417, 11.542], [8.27, 6.522, 16.231], [10.346, 1.34, 15.349], [7.011, 9.875, 13.605], [7.447, 3.322, 18.59], [3.588, 1.692, 18.931], [5.289, 7.749, 15.352], [0.47, 4.925, 15.092], [1.812, 6.966, 12.554], [5.342, 9.379, 14.43], [1.627, 5.48, 18.449], [7.831, 10.009, 17.935], [9.35, 5.998, 14.781], [2.695, 8.076, 13.671], [4.437, 1.123, 12.918], [10.311, 9.328, 14.742]]}, "structure_after_r2SCAN": {"cell_angstrom": [10.5, 10.5, 29.0], "elements": "O O Si O O O O O O Si Si O Si Si Si O O O Si O O O Si O O O Si Si O O Si O O O Si O Si O O Si O O O O O Si O Si O Si Si O O Si Si Si O O O O O Si O O O O Si Si O O O O Hf Hf O Hf O O Hf O Hf O O Hf Hf O Hf O Hf O O O O O O Hf O O O O O Hf O Hf O O Hf Hf O O Hf O O O O O O O O O Hf O O O O Hf O O Hf Hf Hf O O Hf O Hf Hf O O O O O Hf O O O O Nb O Ga O O O Nb O Ga O Ga Ga Nb Nb O O O O O O O", "tags": "100001000111110101000100000111101001000111011101100111001001000100101010111212121111222121222211111122111121212122212122121122121111222222221122111111111111111111111111", "positions_angstrom": [[5.286, 4.501, 10.055], [2.27, 1.735, 8.297], [4.449, 5.534, 6.1], [8.019, 7.15, 5.107], [8.524, 3.012, 6.332], [0.229, 4.843, 10.439], [5.318, 6.712, 5.359], [0.569, 9.319, 8.547], [6.514, 10.289, 7.597], [2.925, 0.767, 9.46], [5.538, 6.06, 12.707], [5.766, 8.631, 9.602], [0.607, 1.179, 11.545], [10.015, 9.026, 12.993], [6.81, 8.898, 8.415], [1.698, 2.976, 15.256], [5.598, 1.404, 5.734], [8.33, 9.042, 9.034], [6.651, 0.181, 5.999], [6.735, 7.722, 7.305], [9.37, 0.597, 7.751], [8.5, 8.566, 12.893], [8.494, 4.187, 7.444], [1.124, 5.967, 8.223], [9.398, 8.479, 6.798], [2.342, 7.92, 7.076], [1.857, 1.486, 6.709], [9.724, 3.616, 10.096], [4.338, 1.219, 10.109], [0.48, 7.867, 12.364], [1.424, 1.599, 14.363], [7.057, 4.287, 8.145], [5.255, 6.367, 14.24], [2.818, 5.676, 6.006], [5.484, 4.293, 8.489], [1.079, 2.056, 12.851], [4.62, 2.615, 6.232], [8.17, 0.663, 5.562], [8.886, 5.684, 7.028], [5.574, 8.697, 11.206], [8.158, 2.917, 13.292], [6.109, 7.276, 11.831], [1.88, 10.378, 6.478], [4.012, 8.852, 11.701], [10.248, 2.173, 10.616], [1.482, 5.585, 9.734], [4.791, 5.529, 7.695], [3.919, 4.494, 10.915], [6.406, 9.914, 11.854], [1.972, 9.331, 7.711], [1.638, 6.504, 6.756], [8.335, 3.94, 10.847], [10.297, 10.41, 12.136], [7.326, 3.494, 12.023], [9.27, 1.555, 6.428], [6.573, 7.714, 5.685], [2.01, 6.867, 10.552], [0.367, 1.914, 6.15], [4.869, 4.063, 5.5], [7.055, 8.202, 19.73], [4.868, 2.918, 7.834], [9.285, 6.987, 6.146], [3.149, 9.836, 8.703], [6.456, 4.754, 12.548], [9.59, 3.572, 8.472], [6.321, 9.27, 5.213], [4.809, 1.859, 11.534], [9.541, 9.507, 8.054], [1.892, 0.66, 10.718], [3.066, 2.214, 5.912], [2.72, 4.537, 9.855], [0.346, 6.641, 5.754], [1.835, 3.911, 19.532], [7.114, 1.196, 17.958], [10.407, 8.21, 19.51], [3.532, 0.487, 22.12], [9.071, 5.731, 17.905], [8.782, 9.578, 21.641], [5.447, 9.31, 19.548], [7.03, 7.173, 23.654], [8.684, 9.3, 19.582], [5.25, 0.178, 18.023], [10.643, 5.476, 19.988], [8.435, 2.164, 15.069], [10.531, 5.734, 22.131], [3.528, 4.36, 23.605], [8.785, 3.07, 23.228], [5.092, 5.023, 17.898], [5.283, 8.321, 23.225], [9.013, 1.388, 17.026], [1.783, 6.85, 21.839], [5.28, 1.605, 21.834], [5.282, 6.852, 21.836], [3.53, 9.61, 23.588], [5.433, 2.59, 18.508], [0.433, 6.709, 18.203], [2.468, 0.413, 14.504], [2.012, 8.01, 18.108], [9.827, 7.858, 16.844], [4.086, 7.973, 19.658], [10.53, 7.172, 23.654], [3.532, 5.733, 22.131], [3.311, 0.141, 19.853], [9.618, 9.855, 16.174], [6.693, 2.352, 16.117], [9.808, 3.565, 15.834], [7.031, 5.737, 22.128], [3.845, 9.807, 13.516], [10.536, 1.92, 23.648], [3.854, 3.164, 11.781], [8.782, 8.324, 23.226], [0.996, 5.859, 16.17], [8.787, 4.329, 21.648], [1.786, 1.604, 21.829], [1.777, 9.576, 21.641], [7.153, 0.416, 19.939], [7.034, 9.616, 23.597], [6.928, 5.092, 20.026], [5.287, 9.577, 21.642], [10.536, 4.362, 23.606], [1.454, 9.665, 19.299], [3.532, 1.917, 23.654], [10.497, 3.185, 18.834], [10.419, 0.228, 20.024], [5.277, 4.326, 21.649], [5.281, 3.069, 23.23], [2.283, 2.307, 18.077], [7.032, 4.363, 23.599], [3.668, 6.768, 18.219], [8.86, 4.435, 19.417], [0.467, 2.094, 17.118], [3.73, 5.44, 20.012], [8.78, 6.853, 21.837], [10.534, 0.485, 22.121], [7.032, 1.923, 23.65], [1.782, 8.32, 23.226], [7.032, 0.487, 22.123], [3.534, 7.17, 23.657], [10.531, 9.614, 23.596], [8.783, 1.604, 21.835], [0.722, 0.011, 17.497], [8.076, 0.185, 14.797], [1.784, 3.069, 23.227], [1.782, 4.325, 21.646], [1.545, 5.379, 13.308], [3.621, 2.967, 20.071], [7.25, 5.194, 16.061], [5.173, 4.189, 19.649], [4.795, 7.686, 16.942], [6.439, 3.936, 17.054], [7.53, 7.848, 15.555], [4.017, 5.739, 12.006], [6.352, 2.333, 11.463], [8.618, 6.44, 15.987], [10.521, 1.172, 15.147], [7.19, 9.657, 13.487], [7.738, 3.206, 18.364], [3.877, 1.515, 18.704], [5.669, 7.683, 15.398], [0.602, 4.753, 14.875], [2.104, 6.994, 12.487], [5.542, 9.278, 14.435], [2.059, 5.353, 18.224], [8.09, 9.823, 17.738], [9.502, 5.792, 14.452], [2.805, 8.012, 13.831], [4.506, 0.99, 12.822], [10.432, 9.133, 14.542]]}, "run_times": ["melt and quench of 2 cells with the learned potential PET-MAD, 64 runs (168 atoms): 3,096 to 5,842 s each on 4 vCPUs (AMD EPYC, Intel Xeon).", "r²SCAN relaxation, 127 runs (168 atoms): 116 to 860 s each on 16 vCPUs (AMD EPYC, Intel Xeon).", "HSE06 single point, 4 runs (168 atoms): 423 to 811 s each on 16 vCPUs (AMD EPYC, Intel Xeon)."]}